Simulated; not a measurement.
{"formula": "CaFeSi2O6", "space_group": "C2/c", "property": "the elastic constants, and the bulk, shear and Young's moduli", "method": {"name": "small strains, starting from the crystal as relaxed in BLYP", "program": "our DFT code", "run_in": "BLYP", "as_run": ["Our DFT code strained the relaxed crystal, in BLYP."], "by_quantity": ["bulk modulus: BLYP, Hill's mean"], "in_general": "The cell is strained slightly along each independent direction, its atoms are relaxed, and the elastic constants are read from the stresses, in the ground state's own method and magnetic order. The moduli are Hill's means for a dense polycrystal at 0 K. They say how a perfect crystal gives at first, and nothing of when it yields or breaks. Our DFT code, VASP or ABINIT gives the forces and stresses, and our own scripts fit the constants to them. Outside our DFT code they also relax the atoms, and they correct VASP's stress for its cutoff."}, "notes": ["Our DFT code strained the relaxed crystal, in BLYP."], "structure": {"cell": {"a": 10.118, "b": 9.088, "c": 5.318, "beta": 104.6}, "sites": [["Ca", "4e", 0, 0.2013, 0.25], ["Fe", "4e", 0, 0.5848, 0.25], ["Si", "8f", 0.2106, 0.0942, 0.7627], ["O", "8f", 0.1234, 0.4061, 0.1571], ["O", "8f", 0.1331, 0.2471, 0.6737], ["O", "8f", 0.1509, 0.018, 0.0016]], "relaxed_in": "BLYP", "starting_structure": "a measured one from the Crystallography Open Database"}, "values": {"bulk_modulus_in_GPa": 95, "shear_modulus_in_GPa": 50, "Young's_modulus_in_GPa": 128}, "notes_on_the_results": {"notes": ["Elastic constants in GPa (atoms relaxed under strains of about 1%, x along a and y in the plane of a and b): C₁₁ = 190, C₁₂ = 72.0, C₁₃ = 50.9, C₂₂ = 151, C₂₃ = 56.9, C₃₃ = 220, C₄₄ = 53.9, C₅₅ = 36.4, C₆₆ = 47.5, C₁₅ = 25.0, C₂₅ = 16.6, C₃₅ = 25.8, C₄₆ = −3.6.", "A polycrystal, by Hill's mean: bulk modulus 95.1 GPa, shear modulus 50.1 GPa, Young's modulus 128 GPa, Poisson's ratio 0.28."]}, "run_times": {"this_calculation": ["Our DFT code, BLYP relaxation in a fixed cell for the elastic constants, 9 runs (40 atoms, 225 k-points, spin-polarised): from 3.5 min (3 steps) to 18 min (8 steps) on 16 vCPUs, summing to 93 min.", "Our DFT code, BLYP single point for the elastic constants (40 atoms, 225 k-points, spin-polarised): 60 s on 16 vCPUs (AMD EPYC).", "Together these used 25 vCPU-hours."]}}